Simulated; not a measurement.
{"formula": "Hf5Si4", "space_group": "P4_12_12", "property": "surface energy and work function", "of": {"face": "(0 0 1)", "terminations": ["half a plane of Hf, with Hf at 0.43 Å and Si at 0.81 Å beneath it as cut", "half a plane of Hf, with Hf at 0.43 Å and Si at 0.81 Å beneath it as cut"]}, "method": {"name": "r²SCAN on a slab", "program": "dft", "known_error": "In our r²SCAN tests, work functions were 0.2 eV too low on average and up to 0.7 (37 faces of 16 crystals), and five elements' mean surface energies within 21% of measurement; compounds' are untested."}, "notes": ["The surface stress is rough: in our test on one face of a metal, it went from 0.8 to 1.9 N/m with the mesh and the thickness.", "The cut leaves half of one plane on each side, and a face that ends in a whole plane can have very different values.", "The cut breaks 26.3 Hf–Hf (3.02 to 3.56 Å), 26.3 Hf–Si (2.69 to 3.06 Å) and 4.0 Si–Si (2.49 Å) bonds per nm², for the two new faces together.", "The slab's two sides end in the same planes, but their atoms may lie differently, so its energy and stress are their means, and any pair of numbers has one for each.", "The slab is bare and stoichiometric. A learned potential (PET-OMat) chose its cut and starting positions, from which r²SCAN relaxed it, with its middle held. A reconstruction may have been missed, and no other thickness was tried.", "The values leave out spin–orbit coupling."], "caution": "The crystal's structure or ground state is in some doubt; see the notes after the results.", "structure": {"cell": {"a": 7.036, "c": 12.838}, "sites": [["Hf", "4a", 0.1745, 0.1745, 0], ["Hf", "8b", 0.0007, 0.8533, 0.1235], ["Hf", "8b", 0.002, 0.6524, 0.7165], ["Si", "8b", 0.0484, 0.3016, 0.8132], ["Si", "8b", 0.1464, 0.7958, 0.9271]], "relaxed_in": "r²SCAN", "starting_structure": "a calculated one from the Materials Project", "slab": {"atoms": 72, "thickness_A": 12.8, "surface_cell": {"a": 7.04, "b": 14.07, "gamma": 90.0}}}, "values": {"mean_surface_energy_J_per_m2": 2.18, "work_function_eV": [3.74, 3.74], "mean_tensile_surface_stress_averaged_over_directions_N_per_m": 1.7, "outer_atoms_move_out_from_slab_middle_A": [{"Hf": -0.09}, {"Hf": -0.08}]}, "ground_state": {"method": "r²SCAN", "program": "dft", "energy_above_hull_meV_per_atom": 6, "magnetic_order": "none"}, "notes_on_the_results": {"notes": ["Another cut of this face gives 2.18 J/m², as the mean of its two sides.", "The remaining notes are on the crystal's structure and ground state.", "Learned potentials relaxed some other structures of this formula and put them higher, and DFT didn't calculate them, so one may still be lower."]}, "run_times": {"this_property": ["The learned potential PET-OMat, first guess at the structure, which DFT may not use (36 atoms): 8 s on 4 vCPUs (Intel Xeon).", "The learned potential PET-OMat, screening and relaxations of candidate slabs, 3 runs (at most 112 atoms): from 48 s (1 face) to 3.4 min (8 faces) on 16 vCPUs, summing to 5.4 min.", "r²SCAN relaxation in a fixed cell, 2 runs (108 atoms, 12 k-points, cell with vacuum, 5 steps): 2.8 to 6.3 min each on 16 vCPUs (AMD EPYC).", "r²SCAN single point, 4 runs: from 95 s (36 atoms, 384 k-points) to 9.8 min (108 atoms, 30 k-points, cell with vacuum) on 16 vCPUs (AMD EPYC), summing to 22 min.", "r²SCAN single point (36 atoms, 400 k-points): 8 s on one H100 GPU.", "r²SCAN relaxation in a fixed cell, 3 runs (cell with vacuum): from 2.6 min (36 atoms, 36 k-points, 5 steps) to 3.6 min (72 atoms, 18 k-points, 5 steps) on 16 vCPUs, summing to 8.9 min.", "r²SCAN single point, 4 runs: from 2.1 min (36 atoms, 64 k-points, cell with vacuum) to 10 min (72 atoms, 32 k-points, cell with vacuum) on 16 vCPUs, summing to 22 min.", "Together these used 18 vCPU-hours and 8 s of an H100.", "These runs were for 5 cuts of its faces together."]}}